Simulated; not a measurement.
{"formula": "Ag2CdGeTeSe3", "space_group": "Cm", "property": "band gap", "method": {"name": "HSE06, without phonons or spin–orbit coupling, but for the values that name the coupling", "program": "dft", "known_error": "In our tests on 80 compounds of Cu or Ag, HSE06 missed the measured gap by 0.35 eV on average, and was usually too narrow."}, "notes": ["The change that spin–orbit coupling makes to the gap is from HSE06 made self-consistent with it.", "The remaining notes are on the crystal's structure and ground state.", "The ground state's two gaps alone don't show whether spin–orbit coupling has inverted the bands."], "values": {"band_gap_eV": 0.7, "gap_type": "direct", "valence_top_at": "Γ", "conduction_bottom_at": "Γ", "least_direct_gap_eV": 0.7, "band_gap_with_spin_orbit_eV": 0.62, "least_direct_gap_with_spin_orbit_eV": 0.62}, "structure": {"cell": {"a": 8.529, "b": 8.358, "c": 7.38, "beta": 124.12}, "sites": [["Ag", "4b", 0, 0.2287, 0], ["Cd", "2a", 0.4705, 0, 0.4801], ["Ge", "2a", 0.9653, 0, 0.4816], ["Te", "2a", 0.3313, 0, 0.7476], ["Se", "2a", 0.8499, 0, 0.7087], ["Se", "4b", 0.3644, 0.2721, 0.2451]], "relaxed_in": "r²SCAN+rVV10", "starting_structure": "a calculated one from the Open Quantum Materials Database"}, "ground_state": {"method": "r²SCAN+rVV10", "program": "dft", "energy_above_hull_meV_per_atom": 40, "band_gap_eV": 0.18, "band_gap_with_spin_orbit_eV": 0.13, "magnetic_order": "none"}, "run_times": {"this_property": ["HSE06 single point with band energies, 4 runs (8 atoms): from 31 s (45 k-points, bands at 1 k-point) to 47 s (75 k-points, bands at 5 k-points) on 16 vCPUs (AMD EPYC), summing to 2.5 min.", "HSE06 single point, 2 runs (8 atoms): 48 s (45 k-points) and 2.2 min (75 k-points) on 16 vCPUs.", "HSE06+SOC single point with band energies, 2 runs (8 atoms, 45 k-points): 1.9 min (bands at 1 k-point) and 2.2 min (bands at 5 k-points) on 32 vCPUs (AMD EPYC).", "Together these used 3.7 vCPU-hours."]}}